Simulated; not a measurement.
{"formula": "ScVRu2", "space_group": "Fm-3m", "property": "Bader charges", "method": {"name": "r²SCAN, with Bader's analysis of the density", "program": "our DFT code", "known_error": "In our tests on over 100 crystals, our DFT code's and VASP's mean charges of an element differed by 0.01 e in the median, and by about 0.3 e at most, in perchlorates, where our DFT code's match a calculation with all the electrons."}, "notes": ["A Bader charge is not an oxidation state: in a salt it's usually smaller, and in an alloy it also counts how the atoms share the space.", "Our own script averages the atoms' charges, and gives any maximum of the density on a bond between two like atoms of a non-metal or metalloid to those atoms.", "Electrons between the atoms, as in an electride, count as an atom's unless the density has a maximum there."], "values": {"mean_charges_e": {"Sc": 1.5, "V": 1.05, "Ru": -1.27}, "mean_basin_volumes_Å3": {"Sc": 9.1, "V": 10.3, "Ru": 19.5}}, "structure": {"cell": {"a": 6.158}, "sites": [["Sc", "4a", 0, 0, 0], ["V", "4b", 0.5, 0.5, 0.5], ["Ru", "8c", 0.25, 0.25, 0.25]], "relaxed_in": "r²SCAN", "starting_structure": "a calculated one from the Materials Project"}, "ground_state": {"method": "r²SCAN", "program": "our DFT code", "energy_above_hull_meV_per_atom": 21, "magnetic_order": "none"}, "notes_on_the_results": {"notes": ["The remaining notes are on the crystal's structure and ground state.", "The crystal lies 21 meV per atom above another structure of this formula, one from OQMD in space group P4/mmm."]}, "run_times": {"this_property": ["Our DFT code, r²SCAN single point with Bader charges (4 atoms, 15×15×15 k-mesh): 9 s on 4 vCPUs (AMD EPYC)."]}}